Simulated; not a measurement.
{"formula": "BaSrAgGe", "space_group": "F-43m", "property": "relaxed structure and formation energy", "method": {"name": "r²SCAN", "program": "dft", "known_error": "On alloys and other crystals with few anions or none in our tests, it missed measured formation enthalpies by 0.05 eV per atom and volumes by 1.5% on average. Its competing phases and elements may have used any of our builds. Put on one zero, their energies agreed within 0.13 meV per atom in nine of ten, but about one magnetic run in fifty ended in another state."}, "notes": ["A learned potential took the relaxation's first steps, and DFT finished it. No distortion of lower symmetry was looked for, except any that an order of spins or orbitals brings, so the crystal may be unstable against one.", "The hull is built from a list of measured and predicted phases of these elements, in the same method. Most of those were relaxed by a learned potential and then loosely by DFT, which in a few left the potential's cell as it was.", "In our tests the cohesive energies of 22 transition metals missed by 0.4 eV per atom on average, and a compound carries its elements' errors in proportion.", "The states at the Fermi level are averaged over about 0.1 eV.", "The formation energy is relative to bcc Ba, fcc Sr (ferromagnetic in r²SCAN, unlike the real metal; the moments lower that metal by about 8 meV per Sr atom), fcc Ag and diamond Ge.", "Our list of phases has no other structure of this formula, so none was compared."], "structure": {"cell": {"a": 7.914}, "sites": [["Ba", "4a", 0, 0, 0], ["Sr", "4b", 0.5, 0.5, 0.5], ["Ag", "4c", 0.25, 0.25, 0.25], ["Ge", "4d", 0.75, 0.75, 0.75]], "relaxed_in": "r²SCAN", "before_relaxation": {"source": "a calculated one from the Alexandria database", "space_group": "F-43m", "cell": {"a": 7.968}, "sites": [["Ba", "4a", 0, 0, 0], ["Sr", "4b", 0.5, 0.5, 0.5], ["Ag", "4c", 0.25, 0.25, 0.25], ["Ge", "4d", 0.75, 0.75, 0.75]]}}, "values": {"formation_energy_eV_per_atom": -0.418, "energy_above_hull_meV_per_atom": 120, "cohesive_energy_eV_per_atom": 3.06, "band_gap_eV": 0.0, "states_at_fermi_level_per_eV_per_atom": 0.7, "unenhanced_sommerfeld_coefficient_mJ_per_K2_per_mol_of_atoms": 1.66, "density_g_per_cm3": 5.43, "volume_Å3_per_atom": 30.98, "magnetic_order": "none", "dimensions_of_bonding": 3, "is_polar": false, "nearest_neighbours_Å": {"Ba–Ag": 3.43, "Sr–Ag": 3.43, "Sr–Ge": 3.43}, "neighbours": {"Ba": "4 Ag at 3.43 Å, 4 Ge at 3.43 Å and 6 Sr at 3.96 Å", "Sr": "4 Ag at 3.43 Å, 4 Ge at 3.43 Å and 6 Ba at 3.96 Å", "Ag": "4 Ba at 3.43 Å and 4 Sr at 3.43 Å", "Ge": "4 Sr at 3.43 Å and 4 Ba at 3.43 Å"}, "shortest_distances_of_other_pairs_Å": {"Ag–Ge": 3.96}, "lowest_mixture_of_other_formulas": [{"formula": "BaAg2", "space_group": "P6/mmm", "share_of_atoms": 0.375, "formation_energy_eV_per_atom": -0.291, "structure_is_from": "the Materials Project"}, {"formula": "BaSrGe", "space_group": "Pnma", "share_of_atoms": 0.375, "formation_energy_eV_per_atom": -0.663, "structure_is_by_analogy": true}, {"formula": "SrGe", "space_group": "Cmcm", "share_of_atoms": 0.25, "formation_energy_eV_per_atom": -0.721, "structure_is_from": "the Materials Project"}], "energy_above_that_mixture_meV_per_atom": 120}, "notes_on_the_results": {"notes": ["The BaAg₂ in the mixture lies 7 meV per atom below a measured form, which is in space group Imma (COD 2009180).", "No lower state came from starting with parallel or opposed spins."]}, "run_times": {"relaxation_and_ground_state": ["The learned potential PET-MAD, first guess at the structure, which DFT may not use (4 atoms): 15 s on 4 vCPUs (AMD EPYC).", "r²SCAN single point, 8 runs: from 6 s (4 atoms, 7×7×7 k-mesh, light settings) to 42 s (8 atoms, 256 k-points, spin-polarised, light settings) on 4 vCPUs (Intel Xeon), summing to 2.1 min.", "r²SCAN relaxation, 2 runs (4 atoms): 11 s (7×7×7 k-mesh, 4 steps) and 16 s (12×12×12 k-mesh, 2 steps) on 4 vCPUs (Intel Xeon).", "r²SCAN single point with band energies (4 atoms, 7×7×7 k-mesh, bands at 72 k-points): 17 s on 4 vCPUs (Intel Xeon).", "Together these used 12 vCPU-minutes."]}}